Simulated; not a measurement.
{"material": "amorphous SiO₂/largely crystalline HfO₂ with an oxide layer of 75% La and 25% Li", "family": "dipole layers between amorphous silica and largely crystalline hafnia", "design": {"dopant": "La", "codopant": "Li", "share": 25}, "added_cations_1e14_per_cm2": {"La": 5.44, "Li": 1.81}, "method": "Learned potentials made this structure. NEP89 quenched the two films, and PET-MAD relaxed them, and then, with every mass set to 25 u, melted the middle of the stack at 5000 K, held it at 3200 K for 4.5 ps, cooled it to 1400 K in 9 ps and then to 100 K, and relaxed it. r²SCAN at 500 eV (PAW, Γ point, dipole correction) then relaxed it for up to 12 steps, towards 0.12 eV/Å. Atoms tagged 0 stayed where the potentials put them, and those tagged 2 moved as one body. The undoped stacks' and crystalline oxides' values were calculated beforehand in the DFT code, with the same PAW files. A threshold shift is the vacuum step of a blank, which is the same stack with a layer of HfO₂, less this stack's.", "check_against_measurements": "This method missed its check: for six elements, differences between mean shifts were 0.32 V off, where 0.25 was allowed and predicting no change gives 0.44. That supports a large change's direction, and not its size. The other quantities are unchecked. No measured shift was compared for Li.", "limits": "There is no silicon channel, gate metal or fixed charge, and the layer was put at the interface by hand. The potentials have no explicit long-range electrostatics. PET-MAD's energies favour large dipoles more than r²SCAN's do, so it probably exaggerates differences between layers. The slab's free faces can set its gap. The melt's height is fixed by an assumed volume for each oxide, which the added thickness mostly repeats.", "note": "This is one small glass. Its step scatters from glass to glass by 0.6 to 1.2 V, depending on the layer, so only the mean of many is a prediction. A state's shares are as the DFT code divides it among the atoms, and another division would give other shares.", "zero_of_the_shifts": "The blank only adds HfO₂ to HfO₂, which should shift nothing, yet its vacuum step lies 0.26 ± 0.05 V from that of the stack with no layer, for an unknown cause. So the zero of these shifts is unsure by about that much, and those from the blank were mostly more negative than the measured ones.", "threshold_shift_of_all_cells_V": {"mean": -0.738, "standard_error": 0.068, "cells": 127, "mean_from_the_stack_with_no_layer": -0.471}, "r2SCAN": {"vacuum_step_hafnia_less_silica_eV": -0.773, "slab_gap_eV": 3.897, "highest_filled_state_shares": {"O": 0.93, "Si": 0.02, "Hf": 0.01, "La": 0.04, "Li": 0.0}, "lowest_empty_state_shares": {"O": 0.42, "Si": 0.0, "Hf": 0.58, "La": 0.0, "Li": 0.0}, "threshold_shift_V": -0.72, "largest_force_left_eV_per_angstrom": 1.39, "dopants": {"La": {"effective_coordination_number": 5.78, "oxygen_bond_angstrom": 2.424, "share_of_its_oxygens_on_Si": 0.6, "share_of_its_oxygens_on_Hf": 0.48}, "Li": {"effective_coordination_number": 3.6, "oxygen_bond_angstrom": 1.972, "share_of_its_oxygens_on_Si": 0.0, "share_of_its_oxygens_on_Hf": 1.0}}, "Si_O_Si_bridges": 40, "oxygens_on_one_Si": 15, "O_O_bonds": 0}, "HSE06_on_that_structure": {"vacuum_step_hafnia_less_silica_eV": -0.865, "slab_gap_eV": 4.93}, "structure_from_the_learned_potentials": {"cell_angstrom": [10.5, 10.5, 29.0], "elements": "O Si Si O O Si Si O O Si O O Si O O O O O Si O O O O O O O O O Si O O Si O O O Si Si O O O Si O O O Si O O Si O O Si Si Si O Si O O O O Si O O Si Si Si O Si Si O O O O Hf Hf O Hf Hf O O O Hf Hf O O O O O O O O O O Hf O O O Hf Hf Hf O O O O O O Hf O Hf O O O O O O O O O Hf Hf Hf O O O Hf O O O Hf O O Hf Hf Hf O O Hf O O Hf O O Hf O Hf La Li O La La O La La Li O O O La O O O O O", "tags": "100010111110100100110000101010101110111100001000010111000110101000100110121112112212122212122221121221112221121211222221211111121211212222111122111111111111111111", "positions_angstrom": [[8.939, 1.576, 11.816], [2.773, 7.508, 6.085], [5.548, 6.995, 6.889], [3.584, 1.217, 7.83], [2.29, 10.114, 11.588], [3.217, 6.475, 8.595], [0.044, 4.518, 10.465], [10.334, 2.455, 15.685], [4.236, 10.118, 9.835], [3.91, 9.97, 11.448], [8.458, 2.277, 9.381], [2.497, 7.604, 7.684], [1.094, 3.01, 14.708], [8.548, 8.969, 5.927], [0.393, 4.509, 6.663], [10.163, 0.281, 9.751], [6.854, 7.806, 7.401], [10.115, 5.268, 9.026], [4.903, 0.835, 8.982], [4.264, 8.518, 12.151], [9.142, 8.653, 8.497], [6.147, 5.694, 6.127], [2.276, 0.732, 5.697], [8.913, 0.657, 7.464], [1.484, 4.97, 11.041], [10.33, 0.14, 5.319], [0.413, 4.247, 13.876], [8.212, 4.478, 7.37], [9.666, 1.695, 10.378], [4.796, 1.503, 5.547], [0.229, 2.906, 10.258], [2.027, 4.667, 6.617], [2.99, 6.83, 10.127], [7.57, 8.208, 15.372], [4.901, 2.222, 9.812], [0.05, 9.358, 8.917], [5.301, 3.816, 9.602], [2.52, 3.21, 15.396], [4.667, 0.6, 12.303], [1.751, 7.765, 12.551], [6.69, 4.342, 6.828], [7.545, 0.778, 5.203], [4.416, 7.71, 5.932], [2.776, 3.269, 6.207], [8.176, 9.605, 16.034], [5.593, 3.934, 7.97], [2.401, 5.958, 5.649], [9.656, 5.201, 7.479], [9.346, 6.672, 6.868], [9.489, 4.764, 11.699], [8.824, 0.057, 5.932], [2.998, 5.492, 11.057], [1.099, 8.979, 11.656], [0.772, 8.522, 10.095], [1.202, 10.078, 6.024], [2.55, 5.073, 8.105], [4.798, 6.534, 8.249], [10.353, 9.485, 12.485], [3.985, 4.514, 10.241], [6.364, 1.635, 5.96], [6.51, 4.021, 10.596], [6.475, 1.238, 7.543], [9.543, 4.97, 13.334], [3.366, 1.736, 6.314], [7.773, 1.135, 8.526], [0.888, 9.844, 7.615], [3.297, 7.48, 12.983], [8.456, 7.984, 7.192], [6.737, 3.186, 5.715], [3.568, 5.933, 12.505], [6.653, 0.398, 9.556], [1.851, 8.677, 5.431], [4.797, 3.409, 19.614], [4.643, 2.216, 23.371], [9.802, 9.561, 15.952], [8.218, 1.575, 20.056], [1.392, 8.255, 19.728], [2.892, 1.068, 23.795], [8.0, 1.637, 17.902], [6.666, 10.162, 20.062], [2.89, 10.134, 22.268], [6.395, 10.132, 22.266], [2.94, 4.354, 19.959], [4.642, 3.469, 21.789], [5.268, 4.188, 17.843], [6.394, 8.759, 23.736], [9.893, 8.758, 23.747], [8.153, 8.721, 21.784], [4.71, 6.972, 18.052], [2.89, 6.32, 23.796], [4.235, 1.624, 18.801], [4.642, 0.745, 21.98], [9.89, 4.878, 22.272], [8.142, 5.997, 21.976], [6.393, 1.067, 23.794], [2.928, 9.824, 20.075], [8.089, 8.622, 19.518], [4.642, 7.467, 23.368], [6.391, 5.866, 18.382], [1.134, 8.721, 21.784], [8.145, 3.471, 21.787], [7.492, 9.576, 17.572], [6.4, 2.177, 19.758], [9.812, 2.467, 19.412], [1.141, 0.748, 21.979], [2.889, 4.88, 22.274], [4.641, 5.994, 21.981], [1.117, 3.497, 19.625], [6.228, 4.841, 20.13], [6.394, 3.509, 23.742], [10.059, 6.624, 16.397], [8.144, 0.748, 21.976], [8.118, 6.968, 18.146], [1.366, 6.881, 18.186], [1.141, 3.47, 21.792], [2.888, 8.76, 23.736], [6.392, 6.319, 23.794], [8.144, 2.215, 23.369], [6.392, 4.881, 22.271], [8.353, 6.303, 15.491], [4.643, 8.719, 21.784], [5.452, 2.799, 13.811], [3.055, 7.226, 20.1], [6.028, 0.76, 18.121], [6.428, 7.506, 19.886], [0.509, 4.26, 17.852], [10.157, 4.932, 20.147], [8.144, 7.467, 23.367], [7.718, 0.338, 15.112], [9.888, 3.507, 23.746], [9.484, 2.978, 17.383], [2.828, 0.315, 18.11], [1.139, 7.468, 23.368], [1.572, 1.776, 18.645], [9.889, 6.315, 23.796], [9.892, 10.129, 22.269], [9.892, 1.064, 23.797], [1.14, 5.995, 21.98], [4.61, 8.36, 19.704], [8.273, 4.421, 14.286], [9.415, 6.52, 13.771], [9.988, 6.057, 18.396], [2.892, 3.51, 23.747], [1.141, 2.214, 23.374], [3.66, 1.357, 14.485], [3.029, 5.963, 18.697], [2.787, 10.273, 16.17], [5.219, 8.109, 16.058], [9.744, 0.613, 13.843], [3.472, 7.667, 14.582], [1.199, 8.287, 16.083], [6.514, 2.158, 11.893], [0.176, 0.513, 18.916], [4.702, 9.611, 18.056], [5.392, 1.398, 16.383], [1.183, 9.535, 18.195], [6.281, 3.487, 15.711], [1.32, 1.708, 13.737], [9.921, 7.678, 19.753], [6.359, 5.997, 16.114], [9.413, 10.314, 20.076], [8.337, 4.571, 17.253]]}, "structure_after_r2SCAN": {"cell_angstrom": [10.5, 10.5, 29.0], "elements": "O Si Si O O Si Si O O Si O O Si O O O O O Si O O O O O O O O O Si O O Si O O O Si Si O O O Si O O O Si O O Si O O Si Si Si O Si O O O O Si O O Si Si Si O Si Si O O O O Hf Hf O Hf Hf O O O Hf Hf O O O O O O O O O O Hf O O O Hf Hf Hf O O O O O O Hf O Hf O O O O O O O O O Hf Hf Hf O O O Hf O O O Hf O O Hf Hf Hf O O Hf O O Hf O O Hf O Hf La Li O La La O La La Li O O O La O O O O O", "tags": "100010111110100100110000101010101110111100001000010111000110101000100110121112112212122212122221121221112221121211222221211111121211212222111122111111111111111111", "positions_angstrom": [[9.195, 1.752, 11.581], [2.773, 7.508, 6.085], [5.548, 6.995, 6.889], [3.584, 1.217, 7.83], [2.512, 10.158, 11.515], [3.217, 6.475, 8.595], [0.152, 4.51, 10.386], [10.731, 3.278, 15.081], [4.351, 10.062, 9.683], [4.116, 9.89, 11.306], [8.556, 2.346, 9.188], [2.497, 7.604, 7.684], [1.406, 4.09, 14.197], [8.548, 8.969, 5.927], [0.393, 4.509, 6.663], [10.244, 0.32, 9.648], [6.854, 7.806, 7.401], [10.115, 5.268, 9.026], [4.894, 0.902, 8.939], [4.383, 8.388, 11.912], [9.142, 8.653, 8.497], [6.147, 5.694, 6.127], [2.276, 0.732, 5.697], [8.913, 0.657, 7.464], [1.576, 4.953, 10.988], [10.33, 0.14, 5.319], [0.578, 5.422, 13.681], [8.212, 4.478, 7.37], [9.808, 1.796, 10.106], [4.796, 1.503, 5.547], [0.437, 2.94, 9.978], [2.027, 4.667, 6.617], [3.001, 6.832, 10.122], [7.454, 9.356, 14.326], [4.881, 2.233, 9.823], [0.05, 9.358, 8.917], [5.413, 3.8, 9.622], [2.907, 4.204, 14.75], [4.963, 0.422, 12.189], [1.777, 7.771, 12.377], [6.69, 4.342, 6.828], [7.545, 0.778, 5.203], [4.416, 7.71, 5.932], [2.776, 3.269, 6.207], [8.058, 10.71, 15.065], [5.593, 3.934, 7.97], [2.401, 5.958, 5.649], [9.656, 5.201, 7.479], [9.346, 6.672, 6.868], [9.569, 4.692, 11.597], [8.824, 0.057, 5.932], [3.083, 5.48, 11.032], [1.222, 9.122, 11.656], [0.745, 8.609, 10.163], [1.202, 10.078, 6.024], [2.55, 5.073, 8.105], [4.798, 6.534, 8.249], [10.775, 9.809, 12.745], [4.146, 4.587, 10.249], [6.364, 1.635, 5.96], [6.743, 3.947, 10.424], [6.475, 1.238, 7.543], [9.526, 5.478, 13.078], [3.366, 1.736, 6.314], [7.773, 1.135, 8.526], [0.888, 9.844, 7.615], [3.311, 7.524, 12.83], [8.456, 7.984, 7.192], [6.737, 3.186, 5.715], [3.608, 5.931, 12.513], [6.757, 0.464, 9.603], [1.851, 8.677, 5.431], [4.662, 4.513, 18.62], [4.594, 3.349, 22.337], [9.647, 10.546, 15.359], [8.149, 2.727, 19.018], [1.282, 9.295, 18.731], [2.843, 2.201, 22.761], [7.933, 2.682, 16.846], [6.636, 11.33, 19.04], [2.841, 11.266, 21.234], [6.346, 11.265, 21.232], [2.83, 5.468, 18.933], [4.593, 4.602, 20.756], [5.03, 5.42, 16.901], [6.346, 9.892, 22.702], [9.844, 9.891, 22.714], [8.104, 9.854, 20.751], [4.682, 8.128, 17.108], [2.841, 7.453, 22.763], [4.125, 2.75, 17.783], [4.594, 1.877, 20.946], [9.841, 6.011, 21.238], [8.093, 7.13, 20.943], [6.344, 2.2, 22.76], [2.864, 10.904, 19.067], [8.025, 9.778, 18.486], [4.593, 8.6, 22.334], [6.373, 6.976, 17.474], [1.085, 9.854, 20.751], [8.096, 4.604, 20.754], [7.16, 10.72, 16.466], [6.352, 3.356, 18.656], [9.667, 3.636, 18.25], [1.092, 1.881, 20.945], [2.84, 6.013, 21.241], [4.592, 7.127, 20.948], [1.021, 4.57, 18.53], [6.129, 5.949, 19.153], [6.345, 4.642, 22.708], [9.941, 7.543, 15.416], [8.095, 1.88, 20.942], [8.014, 8.276, 16.989], [1.225, 7.874, 17.253], [1.092, 4.602, 20.758], [2.839, 9.893, 22.702], [6.343, 7.452, 22.761], [8.095, 3.347, 22.336], [6.343, 6.014, 21.238], [8.14, 7.478, 14.695], [4.594, 9.852, 20.751], [5.265, 3.38, 12.8], [2.98, 8.31, 19.098], [5.939, 1.934, 17.097], [6.42, 8.627, 18.918], [0.315, 5.339, 16.792], [10.097, 6.018, 19.16], [8.095, 8.6, 22.334], [7.885, 1.472, 14.048], [9.839, 4.639, 22.712], [9.198, 4.167, 16.252], [2.737, 1.354, 17.184], [1.09, 8.6, 22.335], [1.486, 2.768, 17.787], [9.84, 7.448, 22.763], [9.844, 11.262, 21.236], [9.843, 2.196, 22.763], [1.091, 7.128, 20.947], [4.54, 9.436, 18.719], [8.504, 4.895, 14.298], [8.894, 6.997, 12.874], [9.798, 7.116, 17.466], [2.843, 4.642, 22.713], [1.092, 3.347, 22.34], [3.629, 2.036, 13.519], [3.008, 7.052, 17.655], [2.783, 11.065, 15.2], [5.111, 9.351, 15.218], [10.298, 1.464, 13.548], [3.406, 7.986, 14.362], [1.132, 9.056, 15.183], [6.808, 2.063, 11.833], [-0.024, 1.556, 17.593], [4.614, 10.752, 17.141], [5.283, 2.454, 15.34], [1.136, 10.536, 17.195], [5.252, 4.888, 14.614], [1.535, 3.016, 12.937], [9.779, 8.753, 18.788], [6.23, 7.093, 15.155], [9.351, 11.452, 18.992], [8.129, 5.824, 16.785]]}, "run_times": ["melt and quench of 2 cells with the learned potential PET-MAD, 64 runs (162 atoms): 2,010 to 5,324 s each on 4 vCPUs (AMD EPYC, Intel Xeon).", "r²SCAN relaxation, 127 runs (162 atoms): 122 to 1,111 s each on 16 vCPUs (AMD EPYC, Intel Xeon).", "HSE06 single point, 4 runs (162 atoms): 418 to 564 s each on 16 vCPUs (AMD EPYC)."]}